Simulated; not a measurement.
{"material": "amorphous Al₀.₈P₀.₂O₁.₇ on Ge₇Sn", "family": "amorphous insulators on silicon, germanium and other cubic channels", "design": {"channel": "Ge7Sn", "host": "Al", "guest": "P", "share": 0.2, "nitrogen": 0}, "what": "one periodic stack of amorphous Al₀.₈P₀.₂O₁.₇ and Ge₇Sn(001), with two interfaces", "formula": "Al45Sn12Ge76O111P11", "method": "A stack is periodic, with two abrupt interfaces on Ge₇Sn(001), and has no native oxide, interlayer, hydrogen or fixed charge. The insulator has just enough extra anions to take the electrons of the faces' cut bonds. The channel is an unstrained, ordered cell of eight atoms, and not a random alloy. The insulator was melted and quenched between the faces by the learned potential PET-MAD, with every mass set to 25 u, under restraints that keep the channel whole, its back bonds free of anions, the anions apart and the film unpolarised. Then r²SCAN relaxed it for up to about eight steps at one k-point, with the channel's inner planes held, and lined up the two sides by the potentials at their atoms. The insulator's edges are medians over 6 cells of the glass alone, which PET-MAD quenched and r²SCAN relaxed. They are from PBE0 with 1/ε∞ of exact exchange, in one snapshot of PET-MAD's zero-point and 300 K vibrations. The channel's edges are HSE06's at r²SCAN's lattice, with the valence edge raised as spin–orbit coupling raises r²SCAN's. The code is our DFT code, but for the channel's lattice and spin–orbit shift and the glass's ε∞, which are VASP's.", "check_against_measurements": {"summary": "This method failed its check, against internal photoemission from one group on 12 channels and photoemission from seven groups on silicon. Between channels, a change in the insulator's conduction edge over the channel's valence edge was 0.68 eV off (root mean square), where 0.5 was allowed and predicting no change gives 0.70. A change of insulator was 0.69 eV off for electrons, against 0.64, and 0.87 for holes, against 0.92. Without silica, both were about twice as far off as predicting no change. Against internal photoemission, the conduction edges of insulators other than silica lay 0.5 eV too low on silicon, on average, and 0.5 eV too high on germanium. Barriers for holes were 0.7 eV too high on average, and Al₂O₃'s and HfO₂'s on silicon 0.9 to 2.3 eV too high. Nine of the alloy channels weren't compared, SiGe among them. The channel's gap, which the barrier for electrons subtracts, is unchecked, as are the density, the permittivity and the bonds.", "properties": {}}, "caveats": ["The potential feels no long-range field, and it sets where the ions near the interface end up, and so the interface's dipole. Melting eight pairs again in r²SCAN moved their mean barriers by up to 0.7 eV, and the standard errors leave that out.", "A stack has a gap if r²SCAN gives it over 0.3 eV at its one k-point. The others are averaged in, and the mean is unsound if they are the majority.", "By our own rule, a cell is partly crystallised if its cations' strongest Bragg peak is over half a perfect crystal's. Glassy ones have 0.15 to 0.4 of it, and some lie between.", "The hybrid's gaps of these glasses can miss those of real films by about 2 eV either way. Silica's is 9.9 eV against a measured 8.9 (Afanas'ev and Stesmans, 2000)."], "caution": "Some of these results are doubtful; see the notes after them.", "against_photoemission": "This very pair wasn't compared. In the check's Al₂O₃ on Ge₇Sn, the insulator's conduction edge over the channel's valence edge is within 0.1 eV of one group's measured value, and the barrier for holes is 0.97 eV above what follows from that group's gap of the insulator. This design may miss by another amount.", "this_stack": {"electron_barrier_ev": 3.694, "hole_barrier_ev": 4.402, "r2scan_gap_at_one_k_point_ev": 0.516}, "mean_of_all_stacks": {"electron_barrier_ev": 3.689, "hole_barrier_ev": 4.407, "percent_with_a_gap": 80.0}, "partly_crystallised": false, "strongest_bragg_peak_of_the_cations": 0.246, "mean_atom_of_the_channel_faces": {"bonds_to_insulator_anions": 2.125, "bonds_to_insulator_cations": 0.062, "bonds_along_the_face": 0.0, "share_with_under_four_bonds": 0.125}, "largest_force_left_ev_angstrom": 0.17, "quench_ps": 14.1, "structure_from_learned_potential": {"lattice_angstrom": [[11.592, 0.0, 0.0], [0.0, 11.592, 0.0], [0.0, 0.0, 32.849]], "sites_fractional": [["Ge", 0.0042, 0.027, 0.4433], ["Ge", 0.2004, 0.2352, 0.4851], ["Ge", 0.0153, 0.4604, 0.4256], ["Ge", 0.2544, 0.7932, 0.4371], ["Ge", 0.53, 0.0218, 0.4493], ["Ge", 0.8014, 0.2811, 0.4487], ["Ge", 0.5583, 0.5277, 0.4491], ["Ge", 0.7317, 0.7521, 0.4366], ["Ge", 0.1612, 0.3408, 0.3915], ["Sn", 0.3614, 0.1595, 0.4093], ["Ge", 0.1245, 0.9007, 0.3948], ["Sn", 0.3831, 0.621, 0.4053], ["Ge", 0.6441, 0.3766, 0.4034], ["Sn", 0.8673, 0.1315, 0.3934], ["Ge", 0.6069, 0.8784, 0.3953], ["Sn", 0.8884, 0.6319, 0.3977], ["Ge", 0.0069, 0.255, 0.3498], ["Ge", 0.2605, 0.0156, 0.3541], ["Ge", 0.0109, 0.7635, 0.3524], ["Ge", 0.2529, 0.4997, 0.353], ["Ge", 0.5078, 0.2562, 0.3573], ["Ge", 0.7392, 0.9921, 0.3522], ["Ge", 0.499, 0.7493, 0.3517], ["Ge", 0.7536, 0.5005, 0.354], ["Ge", 0.125, 0.125, 0.3102], ["Ge", 0.375, 0.375, 0.3102], ["Ge", 0.125, 0.625, 0.3102], ["Ge", 0.375, 0.875, 0.3102], ["Ge", 0.625, 0.125, 0.3102], ["Ge", 0.875, 0.375, 0.3102], ["Ge", 0.625, 0.625, 0.3102], ["Ge", 0.875, 0.875, 0.3102], ["Ge", 0.0041, 0.9959, 0.2676], ["Ge", 0.2459, 0.2541, 0.2676], ["Ge", 0.0041, 0.4959, 0.2676], ["Ge", 0.2459, 0.7541, 0.2676], ["Ge", 0.5041, 0.9959, 0.2676], ["Ge", 0.7459, 0.2541, 0.2676], ["Ge", 0.5041, 0.4959, 0.2676], ["Ge", 0.7459, 0.7541, 0.2676], ["Ge", 0.125, 0.375, 0.222], ["Sn", 0.375, 0.125, 0.222], ["Ge", 0.125, 0.875, 0.222], ["Sn", 0.375, 0.625, 0.222], ["Ge", 0.625, 0.375, 0.222], ["Sn", 0.875, 0.125, 0.222], ["Ge", 0.625, 0.875, 0.222], ["Sn", 0.875, 0.625, 0.222], ["Ge", 0.0041, 0.2541, 0.1764], ["Ge", 0.2459, 0.9959, 0.1764], ["Ge", 0.0041, 0.7541, 0.1764], ["Ge", 0.2459, 0.4959, 0.1764], ["Ge", 0.5041, 0.2541, 0.1764], ["Ge", 0.7459, 0.9959, 0.1764], ["Ge", 0.5041, 0.7541, 0.1764], ["Ge", 0.7459, 0.4959, 0.1764], ["Ge", 0.125, 0.125, 0.1338], ["Ge", 0.375, 0.375, 0.1338], ["Ge", 0.125, 0.625, 0.1338], ["Ge", 0.375, 0.875, 0.1338], ["Ge", 0.625, 0.125, 0.1338], ["Ge", 0.875, 0.375, 0.1338], ["Ge", 0.625, 0.625, 0.1338], ["Ge", 0.875, 0.875, 0.1338], ["Ge", 0.0019, 0.9965, 0.0922], ["Ge", 0.2524, 0.2442, 0.0905], ["Ge", 0.9968, 0.5051, 0.0892], ["Ge", 0.2413, 0.7568, 0.0876], ["Ge", 0.5018, 0.9964, 0.0906], ["Ge", 0.7369, 0.2632, 0.0924], ["Ge", 0.4979, 0.5074, 0.0896], ["Ge", 0.7583, 0.743, 0.0873], ["Ge", 0.1252, 0.3732, 0.0522], ["Sn", 0.364, 0.1025, 0.0384], ["Ge", 0.0856, 0.8543, 0.0437], ["Sn", 0.3755, 0.6335, 0.0381], ["Ge", 0.6256, 0.3903, 0.0455], ["Sn", 0.8827, 0.1457, 0.0512], ["Ge", 0.6326, 0.8783, 0.0487], ["Sn", 0.9042, 0.6423, 0.0305], ["Ge", 0.015, 0.2629, 0.0006], ["Ge", 0.17, 0.0203, 0.998], ["Ge", 0.0948, 0.7953, 0.947], ["Ge", 0.2559, 0.4646, 0.004], ["Ge", 0.4844, 0.2724, 0.0026], ["Ge", 0.7373, 0.0289, 0.0097], ["Ge", 0.4917, 0.8012, 0.9994], ["Ge", 0.7592, 0.4488, 0.9825], ["P", 0.5806, 0.4561, 0.5459], ["O", 0.4673, 0.7785, 0.6852], ["O", 0.8419, 0.4827, 0.632], ["O", 0.4224, 0.9257, 0.9801], ["Al", 0.1112, 0.3608, 0.662], ["O", 0.7305, 0.985, 0.5418], ["O", 0.289, 0.6298, 0.7083], ["O", 0.8832, 0.4357, 0.5482], ["Al", 0.9562, 0.4953, 0.5951], ["O", 0.1235, 0.2977, 0.8113], ["O", 0.2755, 0.9194, 0.7353], ["O", 0.7161, 0.4562, 0.7761], ["O", 0.1438, 0.1403, 0.8803], ["Al", 0.0441, 0.1686, 0.7841], ["O", 0.9448, 0.6519, 0.6122], ["Al", 0.4145, 0.875, 0.8479], ["Al", 0.0154, 0.4298, 0.5215], ["O", 0.2701, 0.5703, 0.601], ["O", 0.362, 0.9548, 0.8086], ["O", 0.9839, 0.3431, 0.6905], ["O", 0.752, 0.9063, 0.9061], ["Al", 0.9848, 0.8961, 0.6793], ["O", 0.2874, 0.791, 0.6482], ["O", 0.9587, 0.3442, 0.9608], ["O", 0.7042, 0.391, 0.6978], ["O", 0.9302, 0.803, 0.8356], ["O", 0.6352, 0.6416, 0.7243], ["O", 0.6794, 0.5847, 0.973], ["O", 0.4683, 0.5407, 0.9604], ["Al", 0.7524, 0.0022, 0.6664], ["O", 0.0689, 0.9202, 0.7213], ["O", 0.1356, 0.7677, 0.5762], ["Al", 0.7695, 0.9765, 0.491], ["P", 0.6795, 0.3697, 0.8082], ["O", 0.2925, 0.5764, 0.89], ["O", 0.2635, 0.0031, 0.6501], ["P", 0.8323, 0.739, 0.8133], ["O", 0.4972, 0.2611, 0.9467], ["O", 0.3629, 0.7271, 0.841], ["O", 0.4064, 0.4917, 0.6589], ["O", 0.2775, 0.9503, 0.5671], ["O", 0.0753, 0.1451, 0.4677], ["O", 0.8215, 0.2325, 0.5003], ["O", 0.1506, 0.702, 0.8566], ["Al", 0.4058, 0.52, 0.6066], ["Al", 0.9366, 0.3859, 0.9094], ["O", 0.925, 0.0317, 0.9069], ["P", 0.4426, 0.2922, 0.7721], ["O", 0.5205, 0.2726, 0.6585], ["O", 0.6051, 0.5994, 0.9017], ["O", 0.9705, 0.1711, 0.7397], ["O", 0.8121, 0.2404, 0.6611], ["O", 0.8865, 0.6775, 0.7764], ["Al", 0.2069, 0.0847, 0.5606], ["O", 0.6405, 0.5648, 0.5621], ["Al", 0.9438, 0.1807, 0.6882], ["P", 0.2002, 0.5761, 0.4761], ["Al", 0.6441, 0.2044, 0.9375], ["O", 0.5488, 0.744, 0.9525], ["O", 0.3203, 0.1094, 0.9329], ["O", 0.6578, 0.3497, 0.5505], ["Al", 0.8434, 0.6335, 0.6535], ["Al", 0.0807, 0.8193, 0.8362], ["O", 0.6764, 0.0591, 0.4598], ["O", 0.9124, 0.7588, 0.6862], ["O", 0.5656, 0.91, 0.8515], ["O", 0.2875, 0.5109, 0.4509], ["O", 0.144, 0.5061, 0.6735], ["O", 0.6506, 0.4337, 0.8469], ["O", 0.8366, 0.4928, 0.9038], ["Al", 0.1812, 0.6259, 0.5659], ["O", 0.1145, 0.9345, 0.868], ["P", 0.1822, 0.5564, 0.7146], ["O", 0.7885, 0.8362, 0.4747], ["O", 0.7271, 0.1636, 0.8947], ["O", 0.2468, 0.5498, 0.8168], ["Al", 0.1069, 0.2859, 0.8677], ["Al", 0.0405, 0.2157, 0.5957], ["O", 0.4419, 0.0036, 0.7071], ["Al", 0.8479, 0.391, 0.6747], ["O", 0.4174, 0.1657, 0.766], ["O", 0.4776, 0.6546, 0.6149], ["O", 0.5705, 0.9819, 0.7682], ["O", 0.9452, 0.8264, 0.9298], ["O", 0.6653, 0.106, 0.6924], ["O", 0.746, 0.8252, 0.7958], ["O", 0.0628, 0.537, 0.5563], ["O", 0.6556, 0.6386, 0.4614], ["O", 0.8397, 0.9648, 0.9731], ["O", 0.1518, 0.0581, 0.7739], ["O", 0.7736, 0.6513, 0.8405], ["O", 0.0629, 0.1699, 0.6501], ["P", 0.5696, 0.6095, 0.9464], ["O", 0.4684, 0.4342, 0.569], ["Al", 0.3353, 0.9608, 0.5142], ["Al", 0.4086, 0.0108, 0.7639], ["Al", 0.7089, 0.517, 0.728], ["O", 0.6602, 0.8039, 0.5734], ["O", 0.7001, 0.6884, 0.6449], ["Al", 0.2103, 0.8762, 0.6133], ["O", 0.8974, 0.21, 0.5702], ["O", 0.7702, 0.2778, 0.8139], ["O", 0.2576, 0.2857, 0.6703], ["O", 0.0873, 0.4979, 0.4782], ["O", 0.085, 0.6325, 0.7315], ["O", 0.6537, 0.1352, 0.9864], ["Al", 0.6166, 0.7476, 0.6893], ["Al", 0.2057, 0.4695, 0.9117], ["O", 0.2003, 0.453, 0.7437], ["O", 0.568, 0.3015, 0.7917], ["O", 0.6753, 0.8903, 0.6934], ["O", 0.213, 0.1925, 0.5962], ["Al", 0.8224, 0.176, 0.8508], ["O", 0.1799, 0.5078, 0.9614], ["Al", 0.3479, 0.8997, 0.6838], ["O", 0.5461, 0.4673, 0.5002], ["O", 0.7331, 0.0466, 0.8345], ["Al", 0.6185, 0.6774, 0.5989], ["O", 0.2649, 0.8651, 0.483], ["O", 0.7061, 0.3433, 0.9503], ["P", 0.2674, 0.6402, 0.8504], ["O", 0.9163, 0.0243, 0.4901], ["O", 0.3586, 0.3476, 0.8014], ["Al", 0.345, 0.2593, 0.9352], ["O", 0.5576, 0.0582, 0.9184], ["O", 0.726, 0.9725, 0.6157], ["P", 0.8631, 0.932, 0.9284], ["Al", 0.0228, 0.0563, 0.8679], ["Al", 0.4059, 0.3497, 0.6787], ["O", 0.1304, 0.8439, 0.787], ["Al", 0.2198, 0.1487, 0.6477], ["Al", 0.7248, 0.5449, 0.8754], ["Al", 0.2223, 0.4129, 0.7947], ["O", 0.4436, 0.3567, 0.7318], ["O", 0.2626, 0.3314, 0.8995], ["O", 0.872, 0.8548, 0.5765], ["O", 0.4761, 0.9695, 0.4959], ["O", 0.0991, 0.1473, 0.9793], ["O", 0.3333, 0.3347, 0.9849], ["O", 0.9568, 0.1085, 0.8241], ["O", 0.3509, 0.929, 0.8935], ["Al", 0.9672, 0.153, 0.521], ["O", 0.0463, 0.3684, 0.6113], ["O", 0.1614, 0.9479, 0.9476], ["Al", 0.8023, 0.3083, 0.548], ["O", 0.069, 0.2874, 0.5222], ["O", 0.2469, 0.611, 0.5168], ["O", 0.0753, 0.4287, 0.888], ["Al", 0.6609, 0.0156, 0.8827], ["O", 0.058, 0.8832, 0.6325], ["Al", 0.2228, 0.017, 0.901], ["Al", 0.6561, 0.9395, 0.8092], ["Al", 0.5871, 0.9968, 0.7164], ["P", 0.1554, 0.9367, 0.7556], ["P", 0.7481, 0.9022, 0.5772], ["Al", 0.9398, 0.663, 0.7281], ["Al", 0.6592, 0.2543, 0.6763], ["Al", 0.9954, 0.7873, 0.5964], ["O", 0.8963, 0.0196, 0.6772], ["O", 0.1489, 0.6798, 0.4525], ["O", 0.9436, 0.263, 0.8762], ["O", 0.9136, 0.3887, 0.4579], ["O", 0.0582, 0.0847, 0.5583], ["O", 0.2708, 0.1065, 0.5126], ["Al", 0.4301, 0.9987, 0.9336], ["O", 0.8512, 0.5545, 0.7044], ["Al", 0.3754, 0.6657, 0.6632]]}, "structure_after_r2scan": {"lattice_angstrom": [[11.592, 0.0, 0.0], [0.0, 11.592, 0.0], [0.0, 0.0, 32.849]], "sites_fractional": [["Ge", 0.0016, 0.0131, 0.445], ["Ge", 0.1982, 0.2218, 0.4867], ["Ge", 0.0137, 0.4539, 0.4295], ["Ge", 0.2473, 0.7797, 0.4407], ["Ge", 0.5244, 0.0054, 0.4527], ["Ge", 0.7981, 0.2694, 0.4472], ["Ge", 0.5517, 0.5198, 0.4488], ["Ge", 0.7266, 0.741, 0.4394], ["Ge", 0.1622, 0.3394, 0.3934], ["Sn", 0.3642, 0.1486, 0.4065], ["Ge", 0.1242, 0.8886, 0.3969], ["Sn", 0.38, 0.6175, 0.4069], ["Ge", 0.6416, 0.3736, 0.4041], ["Sn", 0.8746, 0.1229, 0.3944], ["Ge", 0.6094, 0.8716, 0.3948], ["Sn", 0.8874, 0.6268, 0.3987], ["Ge", 0.0076, 0.2555, 0.3507], ["Ge", 0.2541, 0.0089, 0.3546], ["Ge", 0.0079, 0.7599, 0.3526], ["Ge", 0.2504, 0.4977, 0.3537], ["Ge", 0.5076, 0.2557, 0.3567], ["Ge", 0.739, 0.9924, 0.3526], ["Ge", 0.4945, 0.7455, 0.3525], ["Ge", 0.7517, 0.4969, 0.3543], ["Ge", 0.125, 0.125, 0.3102], ["Ge", 0.375, 0.375, 0.3102], ["Ge", 0.125, 0.625, 0.3102], ["Ge", 0.375, 0.875, 0.3102], ["Ge", 0.625, 0.125, 0.3102], ["Ge", 0.875, 0.375, 0.3102], ["Ge", 0.625, 0.625, 0.3102], ["Ge", 0.875, 0.875, 0.3102], ["Ge", 0.0041, 0.9959, 0.2676], ["Ge", 0.2459, 0.2541, 0.2676], ["Ge", 0.0041, 0.4959, 0.2676], ["Ge", 0.2459, 0.7541, 0.2676], ["Ge", 0.5041, 0.9959, 0.2676], ["Ge", 0.7459, 0.2541, 0.2676], ["Ge", 0.5041, 0.4959, 0.2676], ["Ge", 0.7459, 0.7541, 0.2676], ["Ge", 0.125, 0.375, 0.222], ["Sn", 0.375, 0.125, 0.222], ["Ge", 0.125, 0.875, 0.222], ["Sn", 0.375, 0.625, 0.222], ["Ge", 0.625, 0.375, 0.222], ["Sn", 0.875, 0.125, 0.222], ["Ge", 0.625, 0.875, 0.222], ["Sn", 0.875, 0.625, 0.222], ["Ge", 0.0041, 0.2541, 0.1764], ["Ge", 0.2459, 0.9959, 0.1764], ["Ge", 0.0041, 0.7541, 0.1764], ["Ge", 0.2459, 0.4959, 0.1764], ["Ge", 0.5041, 0.2541, 0.1764], ["Ge", 0.7459, 0.9959, 0.1764], ["Ge", 0.5041, 0.7541, 0.1764], ["Ge", 0.7459, 0.4959, 0.1764], ["Ge", 0.125, 0.125, 0.1338], ["Ge", 0.375, 0.375, 0.1338], ["Ge", 0.125, 0.625, 0.1338], ["Ge", 0.375, 0.875, 0.1338], ["Ge", 0.625, 0.125, 0.1338], ["Ge", 0.875, 0.375, 0.1338], ["Ge", 0.625, 0.625, 0.1338], ["Ge", 0.875, 0.875, 0.1338], ["Ge", 0.0019, 0.9957, 0.0937], ["Ge", 0.2481, 0.2465, 0.0917], ["Ge", 0.9932, 0.5099, 0.0899], ["Ge", 0.2436, 0.7529, 0.089], ["Ge", 0.5012, 0.9943, 0.0913], ["Ge", 0.739, 0.2598, 0.0926], ["Ge", 0.5039, 0.5041, 0.0877], ["Ge", 0.7587, 0.7448, 0.0891], ["Ge", 0.1136, 0.3692, 0.0541], ["Sn", 0.3563, 0.1008, 0.0419], ["Ge", 0.0851, 0.8481, 0.0484], ["Sn", 0.3669, 0.6217, 0.0382], ["Ge", 0.6287, 0.3772, 0.0421], ["Sn", 0.8709, 0.1287, 0.0517], ["Ge", 0.6241, 0.8675, 0.0503], ["Sn", 0.9118, 0.6625, 0.033], ["Ge", 0.003, 0.249, 0.006], ["Ge", 0.167, 0.0106, 0.0014], ["Ge", 0.08, 0.7805, 0.9557], ["Ge", 0.2423, 0.4546, 0.0055], ["Ge", 0.4721, 0.264, 0.0024], ["Ge", 0.7258, 0.013, 0.0111], ["Ge", 0.4847, 0.786, 0.0021], ["Ge", 0.7433, 0.4179, 0.9714], ["P", 0.5758, 0.4426, 0.5449], ["O", 0.4503, 0.7592, 0.6851], ["O", 0.8356, 0.4582, 0.6359], ["O", 0.41, 0.9061, 0.9824], ["Al", 0.097, 0.33, 0.6663], ["O", 0.7258, 0.969, 0.5452], ["O", 0.279, 0.6019, 0.7042], ["O", 0.888, 0.4228, 0.5514], ["Al", 0.9536, 0.4726, 0.6006], ["O", 0.1059, 0.2746, 0.8134], ["O", 0.2656, 0.8968, 0.7388], ["O", 0.6966, 0.4326, 0.7785], ["O", 0.1263, 0.1163, 0.8828], ["Al", 0.03, 0.1425, 0.7867], ["O", 0.9384, 0.6289, 0.616], ["Al", 0.3987, 0.8474, 0.8513], ["Al", 0.0264, 0.4147, 0.5291], ["O", 0.2813, 0.5756, 0.6104], ["O", 0.3482, 0.9279, 0.8123], ["O", 0.9702, 0.3145, 0.6951], ["O", 0.7378, 0.8818, 0.9107], ["Al", 0.9749, 0.8694, 0.6827], ["O", 0.2704, 0.7794, 0.6496], ["O", 0.9299, 0.3237, 0.9658], ["O", 0.6927, 0.36, 0.7002], ["O", 0.9197, 0.7813, 0.8386], ["O", 0.6153, 0.6102, 0.7232], ["O", 0.6771, 0.5639, 0.9737], ["O", 0.465, 0.5263, 0.9629], ["Al", 0.7419, 0.9718, 0.6704], ["O", 0.0595, 0.8947, 0.7246], ["O", 0.1264, 0.7497, 0.5796], ["Al", 0.7626, 0.9653, 0.4938], ["P", 0.6675, 0.3445, 0.8108], ["O", 0.2781, 0.548, 0.8921], ["O", 0.25, 0.9837, 0.6534], ["P", 0.8281, 0.7054, 0.818], ["O", 0.4742, 0.2322, 0.948], ["O", 0.3489, 0.6991, 0.8439], ["O", 0.398, 0.4353, 0.6581], ["O", 0.2664, 0.9363, 0.5698], ["O", 0.07, 0.1297, 0.4718], ["O", 0.8214, 0.2244, 0.4997], ["O", 0.1364, 0.6736, 0.8589], ["Al", 0.4078, 0.491, 0.6108], ["Al", 0.9226, 0.3572, 0.913], ["O", 0.9107, 0.0086, 0.9095], ["P", 0.4303, 0.2613, 0.7758], ["O", 0.5111, 0.2234, 0.6631], ["O", 0.5983, 0.5837, 0.9034], ["O", 0.956, 0.1412, 0.7429], ["O", 0.8013, 0.21, 0.6639], ["O", 0.8833, 0.6495, 0.7805], ["Al", 0.1972, 0.0714, 0.5628], ["O", 0.6339, 0.5521, 0.5614], ["Al", 0.93, 0.1508, 0.6915], ["P", 0.1959, 0.5662, 0.4817], ["Al", 0.6191, 0.1715, 0.9358], ["O", 0.5488, 0.7286, 0.9558], ["O", 0.3024, 0.0859, 0.9354], ["O", 0.6561, 0.3389, 0.5512], ["Al", 0.8353, 0.6086, 0.6568], ["Al", 0.0705, 0.7941, 0.8391], ["O", 0.667, 0.0484, 0.4642], ["O", 0.9045, 0.7318, 0.69], ["O", 0.5507, 0.8777, 0.8554], ["O", 0.2813, 0.5029, 0.456], ["O", 0.1269, 0.4774, 0.6743], ["O", 0.6528, 0.4053, 0.8514], ["O", 0.8149, 0.4642, 0.9172], ["Al", 0.1842, 0.6114, 0.573], ["O", 0.1006, 0.909, 0.8715], ["P", 0.1729, 0.5307, 0.7138], ["O", 0.7764, 0.8235, 0.479], ["O", 0.7105, 0.1329, 0.8945], ["O", 0.2331, 0.5213, 0.819], ["Al", 0.0906, 0.2626, 0.8698], ["Al", 0.0258, 0.1911, 0.5984], ["O", 0.4311, 0.9815, 0.7105], ["Al", 0.8361, 0.3612, 0.6771], ["O", 0.4157, 0.1327, 0.7732], ["O", 0.4831, 0.6229, 0.622], ["O", 0.5564, 0.9378, 0.7709], ["O", 0.9335, 0.8044, 0.9338], ["O", 0.661, 0.0744, 0.6995], ["O", 0.7266, 0.7779, 0.8036], ["O", 0.0758, 0.5095, 0.5669], ["O", 0.6461, 0.6311, 0.4639], ["O", 0.831, 0.9431, 0.9765], ["O", 0.139, 0.0328, 0.778], ["O", 0.7897, 0.6107, 0.8471], ["O", 0.0468, 0.1422, 0.653], ["P", 0.5654, 0.5953, 0.9485], ["O", 0.4627, 0.4208, 0.568], ["Al", 0.3277, 0.9506, 0.517], ["Al", 0.3973, 0.9792, 0.7671], ["Al", 0.6931, 0.4888, 0.7289], ["O", 0.6467, 0.7892, 0.5766], ["O", 0.6963, 0.6669, 0.6462], ["Al", 0.1953, 0.8644, 0.615], ["O", 0.8891, 0.1956, 0.5702], ["O", 0.755, 0.2482, 0.8139], ["O", 0.2411, 0.2528, 0.677], ["O", 0.0817, 0.4883, 0.485], ["O", 0.0778, 0.6064, 0.7328], ["O", 0.6415, 0.1137, 0.9857], ["Al", 0.5981, 0.7176, 0.6884], ["Al", 0.1854, 0.4472, 0.914], ["O", 0.1948, 0.4301, 0.744], ["O", 0.5487, 0.2835, 0.7996], ["O", 0.6615, 0.8588, 0.6951], ["O", 0.1993, 0.1739, 0.6003], ["Al", 0.8055, 0.1453, 0.8511], ["O", 0.1598, 0.4893, 0.9632], ["Al", 0.337, 0.881, 0.6856], ["O", 0.5445, 0.4501, 0.4994], ["O", 0.7203, 0.0099, 0.8355], ["Al", 0.6156, 0.6571, 0.6002], ["O", 0.2557, 0.8596, 0.485], ["O", 0.6698, 0.3156, 0.9442], ["P", 0.2531, 0.612, 0.8525], ["O", 0.9094, 0.0104, 0.4914], ["O", 0.3384, 0.3153, 0.8025], ["Al", 0.3222, 0.2363, 0.9382], ["O", 0.54, 0.0334, 0.9185], ["O", 0.7211, 0.9523, 0.619], ["P", 0.8506, 0.9093, 0.9317], ["Al", 0.0078, 0.0297, 0.8701], ["Al", 0.3965, 0.3038, 0.6811], ["O", 0.1217, 0.8188, 0.7903], ["Al", 0.2028, 0.1245, 0.6508], ["Al", 0.716, 0.518, 0.8801], ["Al", 0.2071, 0.3872, 0.795], ["O", 0.4361, 0.3187, 0.7346], ["O", 0.2379, 0.3068, 0.9027], ["O", 0.8604, 0.8293, 0.579], ["O", 0.4692, 0.958, 0.4995], ["O", 0.0987, 0.1423, 0.9845], ["O", 0.3216, 0.3253, 0.9859], ["O", 0.9418, 0.0833, 0.8268], ["O", 0.3337, 0.903, 0.8968], ["Al", 0.9637, 0.1394, 0.521], ["O", 0.0331, 0.3401, 0.6161], ["O", 0.1424, 0.9344, 0.9518], ["Al", 0.8007, 0.2984, 0.5471], ["O", 0.0715, 0.2714, 0.5253], ["O", 0.2436, 0.5962, 0.5232], ["O", 0.0541, 0.4067, 0.8908], ["Al", 0.6463, 0.9854, 0.884], ["O", 0.0438, 0.8634, 0.6352], ["Al", 0.2061, 0.9932, 0.9036], ["Al", 0.6414, 0.8997, 0.8123], ["Al", 0.5757, 0.9643, 0.7196], ["P", 0.1451, 0.9123, 0.7589], ["P", 0.7392, 0.8836, 0.5798], ["Al", 0.9312, 0.6341, 0.7311], ["Al", 0.6503, 0.2194, 0.6803], ["Al", 0.9848, 0.7649, 0.5991], ["O", 0.8847, 0.9905, 0.6822], ["O", 0.142, 0.6715, 0.4599], ["O", 0.9252, 0.2397, 0.8787], ["O", 0.9029, 0.3829, 0.4559], ["O", 0.0484, 0.0675, 0.5604], ["O", 0.2656, 0.0955, 0.5162], ["Al", 0.4132, 0.9764, 0.9357], ["O", 0.8376, 0.529, 0.7083], ["Al", 0.3532, 0.6543, 0.6581]]}, "definitions": "The barrier for holes is the channel's valence edge less the insulator's, and that for electrons is the insulator's conduction edge less the channel's. By our own rule, the glass's valence edge passes over one filled level for every 20 anions, which in oxides usually puts it 0.2 to 0.7 eV under the highest, and with nitrogen can put it further. Its conduction edge passes over up to as many empty levels that are spread over fewer than ten atoms.", "notes_on_the_results": {"caveats": ["The channel has next to no gap in this calculation, and any that the real one has would lower the barrier for electrons."]}, "run_times": ["r²SCAN and HSE06 on the channel's crystal in our DFT code (8 atoms): 55 s on 16 vCPUs (Intel Xeon).", "melt, quench and vibrations of the glass with PET-MAD, 6 runs (119 atoms): 1,137 to 1,260 s each on 4 vCPUs (Intel Xeon).", "r²SCAN relaxation of the glass in our DFT code, 6 runs (119 atoms): 108 to 383 s each on 16 vCPUs (AMD EPYC, Intel Xeon).", "levels of the glass in our DFT code, once with HSE06 and twice with dielectric-dependent PBE0, 6 runs (119 atoms): 293 to 445 s each on 16 vCPUs (AMD EPYC).", "melt and quench of the insulator on the channel with PET-MAD, 10 runs (255 atoms): 953 to 1,675 s each on 16 vCPUs (AMD EPYC).", "r²SCAN relaxation of the stack in our DFT code, 10 runs (255 atoms): 288 to 843 s each on 16 vCPUs (AMD EPYC, Intel Xeon)."]}